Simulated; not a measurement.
{"film": "amorphous In–Ga–Zn oxide (In:Ga:Zn = 1:4:1)", "defect": "one H in an oxygen vacancy", "method": "Plane-wave PAW DFT in VASP 6.6.1, with the potentials In_d, Ga_d_GW, Zn, O and H, at 450 eV, in a periodic amorphous cell of about 72 metal atoms, made self-consistent at the one k-point (¼, ¼, ¼). Each run begins with a rough one in PBEsol, which in a charged cell gives a BRMIX warning, as it starts from neutral atoms. Every run is a single point at a structure that r²SCAN relaxed in our DFT code, in a cell that a learned potential had quenched. A defect's structure is a minimum from a search about one site. It needn't be the lowest there, nor its charge the stable one. The cell has one defect for about 100 O, and a uniform background cancels any charge. Its O are matched to the perfect film's by the least movement, which also names any vacant site, and a distance from the defect is from the nearest of that site and its H. r²SCAN and LAK are meta-GGAs, and HSE06 is a screened hybrid. A quadrupole coupling, as NMR sees it, is C_Q = eQV_zz/h, where V_zz is the largest principal value in size of the electric field gradient at the nucleus, with the atoms at rest and no spin. η is that tensor's asymmetry, from 0 to 1, and near 1 the sign of C_Q means little. Q is 2.85783 for ²H, −25.58 for ¹⁷O, 772 for ¹¹⁵In, 107 for ⁷¹Ga and 122 for ⁶⁷Zn, in mb (Pyykkö, Mol. Phys. 116, 1328, 2018), the last good to 8%. The cores are frozen, so their polarisation is left out. The atoms described are any H, any hydroxyl's O, the nearest metal to any H on metal and, where electrons are trapped, the nearby metal or pair of metals whose spheres gain most s electrons in r²SCAN. Beside an H, those must also match the metals that hold the electrons in our DFT code. If that leaves no O or no metal, the most changed one is added, which is that within 4 Å whose 1s level the defect moves most, up or down. In, Ga and Zn count as bonded to O within 2.65, 2.35 and 2.5 Å, and to H within 2.45, 2.2 and 2.25, and H to O within 1.3.", "film's_making": "The film is modelled by 8 cubic, periodic and stoichiometric cells of 174 atoms, with no surface and no hydrogen of their own. A learned potential cooled each from a melt, at 10 K/ps from 1,900 to 700 K, at no pressure. r²SCAN relaxed the cells to zero pressure, though a cube keeps a shear stress of about 1 GPa, and aged them: it put a vacancy (neutral, and +2) or a proton at each O, or a hydride beside each metal atom, relaxed, undid that and relaxed again, and kept any form that was over 0.04 eV lower with no O–O or metal–metal bond. A wider search can still find lower ones. A sputtered or ALD film isn't made so, and its structure may differ.", "known_errors": "Against PySCF's r²SCAN with all electrons in 11 small molecules, the gradients at In, Ga and Zn were on average 10 to 12% too small with the usual potentials, and 2 to 4% with semicore ones, which free the next s and p shells. With either they were about 4% too small at O, and 3% too large at H. In four cells of amorphous InGaZnO₄, semicore potentials raised In's by 10%, Ga's by 9% and Zn's by 4%. No value here is corrected for that. In five defects' cells with the usual potentials, a cutoff of 600 eV or four k-points moved an element's in r²SCAN by under 1% on average. No larger cell was tried, and no second code has repeated a film.", "lab_check": "Against seven measured couplings of Zn, Ga and O in crystalline oxides and hydroxides, r²SCAN's median miss was 20%, which misses our bar of 15%, LAK's 20% and HSE06's 18%. r²SCAN's were 20 to 26% too small at three Ga, 43% at the one Zn, and up to 17% too large at three O. With semicore potentials, which we tried afterwards, its median miss was 18%. We found none at In or H, or in a film.", "series": "Quadrupole couplings: single H atoms in oxygen vacancies in amorphous In–Ga–Zn oxide (In:Ga:Zn = 1:4:1)", "cell": {"name": "cell 5, site 85", "atoms_with_no_defect": "In12 Ga48 Zn12 O102", "side_Å": 12.86, "film's_density_g/cm³": 5.53}, "charge": "−1", "hydrogen_is": "H on metal", "metals_about_the_vacant_site_in_the_perfect_film": "InGa2", "atoms_within_4_Å_of_the_defect_or_described_below,_by_their_numbers_in_this_cell,_xyz_in_Å": "the vacant site: 0.55 -1.48 0.42; H 173: 0.00 0.00 0.00; Ga 16: 0.21 0.65 1.49; In 2: -0.67 -2.79 0.25; Ga 18: 2.20 -2.17 0.14; Ga 39: -1.70 0.39 -0.81; O 93: -1.87 0.95 0.96; O 113: 2.00 0.99 1.03; O 87: -0.75 1.11 -2.21; O 148: -1.84 -1.42 -1.20; O 133: 0.30 -0.48 2.96; O 156: -1.70 -2.01 1.98; O 78: 3.08 -1.62 1.89; O 99: 2.50 -3.97 0.87; O 88: -0.22 -4.53 1.46; Ga 25: 2.02 -1.08 3.39; O 82: 3.66 -0.70 -0.50; O 83: 2.61 -3.16 -1.64; Ga 49: -0.67 -2.18 3.48; O 118: 1.07 -2.88 3.45; O 170: 0.10 2.29 2.51; Ga 45: 1.36 -4.29 2.31; Zn 64: -2.70 -0.42 2.19; O 117: 1.98 -0.45 -2.86; O 141: 0.86 3.46 -0.17; Ga 53: 2.48 2.63 0.34; In 8: 0.85 2.39 -2.66; Ga 34: 3.20 0.44 -1.85; O 158: 2.59 2.13 -1.64; O 76: -3.41 1.03 -1.46; O 166: -1.83 -4.31 -0.92; In 4: 1.48 -2.52 -3.29", "about_this_form": ["A wider search in r²SCAN has since found a lower form at this site and charge.", "Its H is bonded as at charge +1, and metals nearby trap the two further electrons. Except in Ga-rich films with no In, such forms nearly always lie over their site's form at +1 in HSE06, even with the Fermi level at the conduction edge."], "nuclei": [{"nucleus": "²H of atom 173", "is": "an H on metal", "neighbours_(and_how_many_O_each_metal_has)": "Ga at 1.64 Å (4 O), Ga at 1.92 Å (4 O); nearest O at 2.30 and 2.46 Å", "C_Q_MHz": {"r²SCAN": 0.056, "LAK": 0.058, "HSE06": 0.058}, "η": {"r²SCAN": 0.44, "LAK": 0.43, "HSE06": 0.44}}, {"nucleus": "¹⁷O of atom 170", "is": "the most changed O within 4 Å", "neighbours_(and_how_many_O_each_metal_has)": "Ga at 1.86 Å (4 O), Ga at 1.94 Å (4 O), Zn at 2.07 Å (5 O), In at 2.35 Å (6 O)", "from_the_defect_Å": 3.4, "in_the_perfect_film": "Ga at 1.84 Å (4 O), Zn at 2.04 Å (5 O), Ga at 2.18 Å (5 O), In at 2.27 Å (6 O)", "moved_from_there_Å": 0.1, "in_the_perfect_film_in_r²SCAN": {"C_Q_MHz": -2.84, "η": 0.56}, "C_Q_MHz": {"r²SCAN": 2.9, "LAK": 2.82, "HSE06": 2.96}, "η": {"r²SCAN": 0.45, "LAK": 0.43, "HSE06": 0.45}}, {"nucleus": "⁷¹Ga of atom 16", "is": "the nearest metal to an H on metal", "neighbours": "O at 1.86, 1.88, 1.94 and 2.17 Å; H at 1.64 Å; nearest metal Ga at 3.00 Å", "from_the_defect_Å": 1.64, "in_the_perfect_film": "O at 1.83, 1.85, 1.91, 2.10 and 2.18 Å; nearest metal Ga at 3.00 Å", "moved_from_there_Å": 0.34, "in_the_perfect_film_in_r²SCAN": {"C_Q_MHz": 20.0, "η": 0.67}, "C_Q_MHz": {"r²SCAN": -16.1, "LAK": -16.2, "HSE06": -16.4}, "η": {"r²SCAN": 0.78, "LAK": 0.77, "HSE06": 0.78}}, {"nucleus": "⁷¹Ga of atom 18", "is": "a metal with a share of the trapped electrons", "neighbours": "O at 1.96, 2.04, 2.07 and 2.17 Å; nearest metal Ga at 2.87 Å", "from_the_defect_Å": 1.81, "in_the_perfect_film": "O at 1.87, 1.94, 1.98, 2.00 and 2.05 Å; nearest metal Ga at 2.92 Å", "moved_from_there_Å": 0.19, "s_electrons_gained_in_r²SCAN": 0.12, "in_the_perfect_film_in_r²SCAN": {"C_Q_MHz": -5.2, "η": 0.92}, "C_Q_MHz": {"r²SCAN": -8.0, "LAK": -9.1, "HSE06": -8.3}, "η": {"r²SCAN": 0.58, "LAK": 0.47, "HSE06": 0.56}}, {"nucleus": "¹¹⁵In of atom 2", "is": "a metal with a share of the trapped electrons", "neighbours": "O at 2.16, 2.17, 2.24 and 2.31 Å; nearest metal Ga at 2.94 Å", "from_the_defect_Å": 1.8, "in_the_perfect_film": "O at 2.11, 2.12, 2.17, 2.18, 2.27 and 2.55 Å; nearest metal Ga at 3.30 Å", "moved_from_there_Å": 0.5, "s_electrons_gained_in_r²SCAN": 0.12, "in_the_perfect_film_in_r²SCAN": {"C_Q_MHz": 162, "η": 0.47}, "C_Q_MHz": {"r²SCAN": 89, "LAK": -102, "HSE06": -97}, "η": {"r²SCAN": 0.93, "LAK": 0.91, "HSE06": 0.98}}], "other_atoms_within_4_Å": {"columns": "the atom (and its neighbours), its distance from the defect in Å, C_Q in MHz in the perfect film in r²SCAN, the same here in r²SCAN, LAK and HSE06, and η here in r²SCAN", "rows": ["Ga 39 (4 O and 1 H, was 4 O) 1.92 11.3 -14.0 -14.0 -14.6 0.64", "O 93 (Ga3Zn, was Ga2Zn) 2.30 4.43 -3.08 -2.93 -3.20 0.36", "O 113 (InGa2) 2.46 -4.48 4.36 4.11 4.54 0.49", "O 87 (InGa2) 2.59 5.72 5.86 5.45 6.09 0.08", "O 148 (InGa2) 2.61 5.43 5.00 4.64 5.24 0.73", "O 133 (Ga3) 2.75 4.79 5.06 4.76 5.23 0.46", "O 156 (InGaZn) 2.78 5.32 5.72 5.49 5.85 0.54", "O 78 (InGa3) 2.94 3.47 3.90 3.80 3.87 0.36", "O 99 (Ga3) 3.19 4.06 3.62 3.39 3.79 0.76", "O 88 (InGaZn) 3.32 5.32 5.14 4.79 5.30 0.15", "Ga 25 (5 O) 3.34 4.6 -4.4 -4.4 -4.7 0.95", "O 82 (InGa3) 3.34 2.86 3.01 2.89 3.11 0.46", "O 83 (In2Ga2, was InGa2) 3.36 3.23 2.87 2.70 2.98 0.36", "Ga 49 (5 O) 3.37 16.5 18.3 18.4 19.0 0.93", "O 118 (Ga3) 3.38 4.25 4.14 3.88 4.26 0.94", "Ga 45 (4 O) 3.49 13.1 14.6 14.5 15.0 0.50", "Zn 64 (4 O) 3.50 25.9 22.2 22.7 22.7 0.64", "O 117 (InGaZn) 3.51 -3.72 -3.85 -3.62 -4.04 0.82", "O 141 (InGa2, was In2Ga2) 3.57 2.19 3.22 2.99 3.37 0.46", "Ga 53 (5 O) 3.63 -14.6 -16.1 -16.3 -16.7 0.25", "In 8 (4 O, was 5 O) 3.67 390 374 370 393 0.56", "Ga 34 (4 O) 3.72 19.0 18.0 18.0 18.8 0.78", "O 158 (InGa2) 3.74 4.33 5.00 4.66 5.18 0.23", "O 76 (InGa2) 3.85 5.28 5.18 4.74 5.46 0.60", "O 166 (InGa2) 3.93 6.22 6.14 5.85 6.30 0.32", "In 4 (5 O) 3.96 -201 -147 -146 -155 0.67"]}, "run_times": ["r²SCAN ground state, with core levels and field gradients, in VASP, 2 runs (174 atoms): 490 to 718 s each on 16 vCPUs (AMD EPYC, Intel Xeon).", "LAK ground state, with core levels and field gradients, in VASP (174 atoms): 703 s on 16 vCPUs (Intel Xeon).", "HSE06 ground state, with core levels and field gradients, in VASP (174 atoms): 5,469 s on 16 vCPUs (Intel Xeon)."]}